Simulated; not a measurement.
{"material": "amorphous SiO₂/largely crystalline HfO₂ with an oxide layer of 75% Zr and 25% Y", "family": "dipole layers between amorphous silica and largely crystalline hafnia", "design": {"dopant": "Y", "codopant": "Zr", "share": 75}, "added_cations_1e14_per_cm2": {"Y": 1.81, "Zr": 5.44}, "method": "Learned potentials made this structure. NEP89 quenched the two films, and PET-MAD relaxed them, and then, with every mass set to 25 u, melted the middle of the stack at 5000 K, held it at 3200 K for 4.5 ps, cooled it to 1400 K in 9 ps and then to 100 K, and relaxed it. r²SCAN at 500 eV (PAW, Γ point, dipole correction) then relaxed it for up to 12 steps, towards 0.12 eV/Å. Atoms tagged 0 stayed where the potentials put them, and those tagged 2 moved as one body. The undoped stacks' and crystalline oxides' values were calculated beforehand in the DFT code, with the same PAW files. A threshold shift is the vacuum step of a blank, which is the same stack with a layer of HfO₂, less this stack's.", "check_against_measurements": "This method missed its check: for six elements, differences between mean shifts were 0.32 V off, where 0.25 was allowed and predicting no change gives 0.44. That supports a large change's direction, and not its size. The other quantities are unchecked. Measured with Y alone, in other stacks: −0.14 V for 0.1 nm of its oxide, and −0.22 V for 0.7 nm (Zheng et al., IEEE Transactions on Electron Devices, 2022). No measured shift was compared for Zr.", "limits": "There is no silicon channel, gate metal or fixed charge, and the layer was put at the interface by hand. The potentials have no explicit long-range electrostatics. PET-MAD's energies favour large dipoles more than r²SCAN's do, so it probably exaggerates differences between layers. The slab's free faces can set its gap. The melt's height is fixed by an assumed volume for each oxide, which the added thickness mostly repeats.", "note": "This is one small glass. Its step scatters from glass to glass by 0.6 to 1.2 V, depending on the layer, so only the mean of many is a prediction. A state's shares are as the DFT code divides it among the atoms, and another division would give other shares.", "zero_of_the_shifts": "The blank only adds HfO₂ to HfO₂, which should shift nothing, yet its vacuum step lies 0.26 ± 0.05 V from that of the stack with no layer, for an unknown cause. So the zero of these shifts is unsure by about that much, and those from the blank were mostly more negative than the measured ones. This layer's mean shift is negative from the blank and positive from the stack with no layer, so the calculation doesn't show which way it moves a threshold.", "threshold_shift_of_all_cells_V": {"mean": -0.12, "standard_error": 0.061, "cells": 127, "mean_from_the_stack_with_no_layer": 0.141}, "r2SCAN": {"vacuum_step_hafnia_less_silica_eV": -1.466, "slab_gap_eV": 3.885, "highest_filled_state_shares": {"O": 0.96, "Si": 0.01, "Hf": 0.01, "Y": 0.01, "Zr": 0.02}, "lowest_empty_state_shares": {"O": 0.38, "Si": 0.0, "Hf": 0.62, "Y": 0.0, "Zr": 0.0}, "threshold_shift_V": -0.209, "largest_force_left_eV_per_angstrom": 0.077, "dopants": {"Y": {"effective_coordination_number": 4.8, "oxygen_bond_angstrom": 2.274, "share_of_its_oxygens_on_Si": 0.55, "share_of_its_oxygens_on_Hf": 0.55}, "Zr": {"effective_coordination_number": 5.42, "oxygen_bond_angstrom": 2.085, "share_of_its_oxygens_on_Si": 0.33, "share_of_its_oxygens_on_Hf": 0.59}}, "Si_O_Si_bridges": 41, "oxygens_on_one_Si": 14, "O_O_bonds": 0}, "structure_from_the_learned_potentials": {"cell_angstrom": [10.5, 10.5, 29.0], "elements": "O O O Si O O O Si Si Si O O O O Si O O O O O O O O O O Si Si O O O Si Si O Si O O Si O O O Si Si Si O Si O O Si O O O O O O O O Si O Si O O Si Si O Si O Si Si O Si O O O Hf O O Hf O O Hf O O O Hf O O Hf Hf Hf O O Hf Hf O O O Hf Hf O O O O O O O Hf O Hf Hf Hf O O O O O O O Hf O O Hf O O Hf O Hf O O O Hf Hf O Hf O O O O O O O O Hf Hf O O O Y Zr O O O O O Zr Y O O Zr O O Zr Zr O O O O Zr", "tags": "10011101101011011000001010011010111000100000101001110010001011000011011122122111111212222111221121222212211112121222111122112111111121211222212111111111111111111111111", "positions_angstrom": [[5.786, 8.787, 11.813], [8.244, 7.063, 5.028], [1.873, 1.411, 6.848], [2.549, 3.818, 11.912], [1.672, 5.222, 12.145], [2.529, 6.281, 9.977], [1.326, 9.439, 7.117], [8.435, 8.328, 13.667], [9.564, 2.787, 9.36], [7.905, 9.722, 8.324], [7.506, 4.327, 11.786], [9.821, 8.393, 6.307], [5.956, 5.328, 13.765], [1.623, 2.575, 12.505], [4.308, 3.884, 6.237], [0.748, 0.125, 11.664], [5.502, 3.45, 10.144], [9.495, 9.501, 8.654], [7.973, 9.884, 5.113], [5.726, 4.216, 5.514], [7.394, 2.097, 5.381], [3.8, 10.243, 7.342], [9.719, 1.916, 13.212], [7.485, 3.846, 7.43], [7.271, 5.297, 9.442], [7.238, 3.66, 5.817], [0.405, 1.994, 6.597], [10.429, 2.309, 10.608], [6.532, 0.8, 18.146], [1.698, 5.361, 7.584], [1.915, 9.591, 11.145], [2.68, 9.256, 7.965], [2.971, 3.668, 10.347], [10.364, 7.402, 15.533], [7.976, 2.646, 9.789], [7.784, 0.582, 7.443], [1.443, 4.853, 6.053], [3.001, 4.612, 5.543], [3.797, 3.829, 12.937], [8.394, 4.509, 5.039], [8.338, 4.94, 8.288], [3.43, 1.327, 7.237], [1.965, 6.646, 8.523], [0.536, 7.417, 8.58], [7.183, 9.398, 11.317], [4.382, 4.26, 7.841], [9.645, 4.38, 9.114], [0.031, 8.687, 7.709], [7.431, 8.528, 7.285], [2.275, 9.643, 9.54], [0.646, 5.981, 15.745], [3.221, 9.978, 12.008], [0.649, 3.451, 5.96], [0.347, 5.81, 5.25], [7.123, 9.504, 9.692], [4.195, 2.248, 6.15], [9.213, 5.822, 5.565], [9.158, 5.789, 7.192], [7.037, 4.233, 13.319], [9.852, 1.128, 5.717], [3.646, 6.836, 12.455], [0.315, 1.654, 12.023], [8.248, 0.815, 5.889], [3.086, 7.684, 7.904], [8.273, 8.459, 5.87], [10.147, 2.132, 7.992], [2.322, 6.654, 11.543], [4.157, 3.382, 9.242], [3.798, 1.894, 8.709], [7.038, 3.9, 10.3], [1.476, 8.05, 11.549], [8.298, 8.409, 12.061], [9.248, 1.028, 21.696], [5.324, 9.864, 22.396], [6.443, 2.743, 13.504], [4.051, 2.722, 23.594], [5.524, 6.185, 22.084], [8.33, 9.751, 14.491], [7.792, 9.214, 18.291], [3.217, 8.078, 19.721], [1.969, 2.527, 20.52], [9.593, 7.79, 21.217], [9.493, 0.284, 17.069], [2.944, 7.747, 23.34], [0.654, 8.614, 16.216], [1.156, 4.398, 21.901], [5.418, 2.652, 22.054], [7.878, 0.985, 23.232], [0.486, 6.394, 21.884], [5.734, 0.18, 13.689], [5.871, 2.688, 19.964], [7.701, 0.251, 19.733], [2.704, 4.4, 23.203], [3.505, 9.702, 23.789], [9.019, 3.801, 21.401], [7.342, 6.613, 21.051], [0.086, 2.596, 22.161], [2.678, 0.687, 19.688], [6.123, 8.133, 22.885], [6.972, 5.972, 23.581], [3.91, 4.305, 21.558], [6.438, 4.37, 21.677], [7.383, 1.425, 15.694], [8.838, 9.506, 23.194], [1.25, 8.342, 22.431], [10.267, 5.624, 17.754], [3.553, 1.803, 18.284], [7.212, 6.039, 15.675], [7.631, 3.95, 19.779], [8.099, 7.606, 22.755], [6.564, 4.202, 18.005], [9.247, 2.655, 23.713], [5.493, 9.394, 16.418], [1.573, 2.73, 23.766], [1.674, 6.156, 23.645], [1.228, 0.739, 22.225], [7.243, 9.152, 20.801], [8.228, 7.603, 19.433], [9.598, 10.02, 19.755], [1.854, 6.301, 20.276], [10.335, 9.835, 21.632], [3.978, 7.775, 21.682], [1.513, 9.399, 20.099], [2.672, 3.29, 16.847], [6.262, 0.042, 23.971], [2.535, 4.362, 19.953], [2.649, 4.515, 15.284], [0.893, 1.132, 18.625], [4.216, 9.746, 19.938], [3.587, 9.068, 16.317], [10.032, 2.095, 17.593], [10.202, 7.592, 18.555], [8.01, 4.298, 23.079], [9.489, 4.011, 16.756], [6.541, 0.923, 21.667], [1.212, 4.252, 18.284], [7.227, 7.516, 14.418], [6.772, 2.737, 23.562], [9.402, 6.031, 23.091], [3.928, 0.925, 21.718], [4.129, 6.013, 23.603], [0.389, 9.538, 18.101], [2.803, 1.121, 23.364], [5.21, 5.77, 16.023], [9.003, 6.878, 16.34], [3.783, 7.697, 14.793], [0.05, 3.995, 14.791], [7.338, 10.124, 16.496], [8.25, 4.612, 14.388], [7.643, 0.36, 11.814], [4.802, 6.345, 20.013], [6.952, 6.794, 17.83], [3.688, 7.442, 17.843], [5.487, 2.446, 17.912], [4.371, 1.794, 14.076], [0.986, 2.474, 16.082], [8.882, 5.463, 19.179], [7.701, 1.093, 13.659], [3.804, 4.33, 18.325], [2.448, 9.732, 17.881], [5.143, 5.995, 18.091], [4.459, 9.09, 13.26], [8.617, 2.335, 19.121], [4.463, 2.643, 16.065], [3.405, 10.367, 14.791], [9.884, 7.647, 14.001], [4.009, 5.675, 14.28]]}, "structure_after_r2SCAN": {"cell_angstrom": [10.5, 10.5, 29.0], "elements": "O O O Si O O O Si Si Si O O O O Si O O O O O O O O O O Si Si O O O Si Si O Si O O Si O O O Si Si Si O Si O O Si O O O O O O O O Si O Si O O Si Si O Si O Si Si O Si O O O Hf O O Hf O O Hf O O O Hf O O Hf Hf Hf O O Hf Hf O O O Hf Hf O O O O O O O Hf O Hf Hf Hf O O O O O O O Hf O O Hf O O Hf O Hf O O O Hf Hf O Hf O O O O O O O O Hf Hf O O O Y Zr O O O O O Zr Y O O Zr O O Zr Zr O O O O Zr", "tags": "10011101101011011000001010011010111000100000101001110010001011000011011122122111111212222111221121222212211112121222111122112111111121211222212111111111111111111111111", "positions_angstrom": [[5.971, 8.728, 11.817], [8.244, 7.063, 5.028], [1.873, 1.411, 6.848], [2.594, 3.841, 11.855], [1.792, 5.265, 12.168], [2.529, 6.273, 9.964], [1.326, 9.439, 7.117], [8.665, 8.325, 13.556], [9.554, 2.769, 9.346], [7.905, 9.722, 8.324], [7.652, 4.124, 11.703], [9.821, 8.393, 6.307], [6.104, 5.366, 13.459], [1.601, 2.662, 12.484], [4.308, 3.884, 6.237], [0.874, 0.16, 11.687], [5.501, 3.414, 10.136], [9.495, 9.501, 8.654], [7.973, 9.884, 5.113], [5.726, 4.216, 5.514], [7.394, 2.097, 5.381], [3.8, 10.243, 7.342], [9.781, 1.91, 13.214], [7.485, 3.846, 7.43], [7.26, 5.263, 9.442], [7.238, 3.66, 5.817], [0.405, 1.994, 6.597], [10.417, 2.284, 10.592], [6.731, 0.361, 18.082], [1.698, 5.361, 7.584], [2.03, 9.626, 11.15], [2.68, 9.256, 7.965], [2.945, 3.685, 10.281], [10.627, 7.174, 15.323], [7.962, 2.577, 9.68], [7.784, 0.582, 7.443], [1.443, 4.853, 6.053], [3.001, 4.612, 5.543], [3.896, 3.752, 12.787], [8.394, 4.509, 5.039], [8.338, 4.94, 8.288], [3.43, 1.327, 7.237], [1.965, 6.646, 8.523], [0.536, 7.417, 8.58], [7.32, 9.418, 11.298], [4.382, 4.26, 7.841], [9.634, 4.369, 9.126], [0.031, 8.687, 7.709], [7.431, 8.528, 7.285], [2.304, 9.666, 9.534], [0.868, 5.725, 15.429], [3.38, 10.017, 11.948], [0.649, 3.451, 5.96], [0.347, 5.81, 5.25], [7.132, 9.544, 9.689], [4.195, 2.248, 6.15], [9.213, 5.822, 5.565], [9.158, 5.789, 7.192], [7.136, 4.172, 13.218], [9.852, 1.128, 5.717], [3.795, 6.864, 12.325], [0.34, 1.656, 12.0], [8.248, 0.815, 5.889], [3.086, 7.684, 7.904], [8.273, 8.459, 5.87], [10.147, 2.132, 7.992], [2.418, 6.687, 11.521], [4.163, 3.379, 9.226], [3.798, 1.894, 8.709], [7.052, 3.824, 10.243], [1.593, 8.092, 11.572], [8.5, 8.45, 11.955], [9.544, 0.687, 21.484], [5.62, 9.524, 22.185], [6.479, 2.723, 13.521], [4.346, 2.381, 23.382], [5.819, 5.844, 21.872], [8.543, 9.75, 14.371], [8.147, 8.889, 18.078], [3.47, 7.752, 19.553], [2.248, 2.192, 20.331], [9.895, 7.462, 21.005], [9.748, 0.037, 16.87], [3.24, 7.407, 23.129], [0.97, 8.326, 16.052], [1.452, 4.057, 21.689], [5.713, 2.311, 21.842], [8.174, 0.644, 23.02], [0.782, 6.053, 21.672], [5.862, 0.121, 13.611], [6.222, 2.347, 19.738], [8.004, -0.044, 19.579], [3.0, 4.06, 22.992], [3.8, 9.362, 23.577], [9.311, 3.461, 21.181], [7.65, 6.267, 20.848], [0.381, 2.255, 21.949], [3.0, 0.375, 19.47], [6.419, 7.793, 22.674], [7.268, 5.632, 23.37], [4.206, 3.964, 21.347], [6.734, 4.03, 21.465], [7.352, 1.274, 15.792], [9.134, 9.165, 22.983], [1.545, 8.002, 22.219], [10.541, 5.332, 17.536], [3.927, 1.492, 18.118], [7.446, 5.968, 15.524], [7.88, 3.619, 19.566], [8.395, 7.266, 22.544], [6.814, 3.889, 17.8], [9.542, 2.314, 23.502], [5.754, 9.075, 16.216], [1.869, 2.39, 23.554], [1.97, 5.816, 23.433], [1.524, 0.398, 22.014], [7.574, 8.811, 20.595], [8.537, 7.286, 19.241], [9.9, 9.709, 19.556], [2.15, 5.97, 20.087], [10.631, 9.494, 21.421], [4.273, 7.434, 21.471], [1.794, 9.077, 19.896], [2.93, 2.971, 16.703], [6.557, -0.299, 23.76], [2.806, 4.027, 19.765], [2.961, 4.272, 15.227], [1.196, 0.855, 18.409], [4.498, 9.391, 19.746], [3.835, 8.796, 16.214], [10.332, 1.824, 17.397], [10.512, 7.275, 18.365], [8.306, 3.958, 22.868], [9.754, 3.723, 16.545], [6.837, 0.583, 21.456], [1.434, 3.923, 18.12], [7.48, 7.505, 14.33], [7.067, 2.397, 23.35], [9.698, 5.69, 22.88], [4.223, 0.585, 21.506], [4.425, 5.672, 23.391], [0.652, 9.262, 17.908], [3.099, 0.78, 23.153], [5.467, 5.5, 15.823], [9.287, 6.652, 16.158], [3.956, 7.473, 14.687], [0.237, 3.711, 14.578], [7.563, 9.849, 16.403], [8.362, 4.509, 14.274], [7.765, 0.39, 11.79], [5.122, 6.0, 19.814], [7.191, 6.515, 17.613], [3.946, 7.14, 17.67], [5.875, 2.072, 17.552], [4.38, 1.619, 13.856], [1.255, 2.202, 15.852], [9.145, 5.16, 18.928], [7.697, 1.052, 13.66], [4.034, 4.041, 18.136], [2.709, 9.488, 17.719], [5.393, 5.657, 17.9], [4.555, 8.924, 13.166], [8.883, 2.015, 18.894], [4.652, 2.294, 15.854], [3.6, 10.108, 14.688], [10.099, 7.608, 13.85], [4.2, 5.507, 14.17]]}, "run_times": ["melt and quench of 2 cells with the learned potential PET-MAD, 64 runs (167 atoms): 2,131 to 6,857 s each on 4 vCPUs (AMD EPYC, Intel Xeon).", "r²SCAN relaxation, 127 runs (167 atoms): 118 to 1,053 s each on 16 vCPUs (AMD EPYC, Intel Xeon).", "HSE06 single point, 4 runs (167 atoms): 379 to 1,100 s each on 16 vCPUs (AMD EPYC)."]}